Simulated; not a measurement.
{"formula": "Zr4CoNiAs2", "space_group": "Pm", "property": "relaxed structure and formation energy", "method": {"name": "r²SCAN", "program": "dft", "known_error": "On magnetic metals in our tests, it missed measured formation enthalpies by 0.08 eV per atom and volumes by 2% on average. Its competing phases and elements may have used any of our builds. Put on one zero, their energies agreed within 0.13 meV per atom in nine of ten, but about one magnetic run in fifty ended in another state."}, "notes": ["A learned potential took the relaxation's first steps, and DFT finished it. No distortion of lower symmetry was looked for, except any that an order of spins or orbitals brings, so the crystal may be unstable against one.", "The hull is built from a list of measured and predicted phases of these elements, in the same method. Most of those were relaxed by a learned potential and then loosely by DFT, which in a few left the potential's cell as it was.", "In our tests the cohesive energies of 22 transition metals missed by 0.4 eV per atom on average, and a compound carries its elements' errors in proportion.", "The states at the Fermi level are averaged over about 0.1 eV.", "A label such as Zr1 counts that element's sites, in the structure's order.", "Our list of phases has no other structure of this formula, so none was compared.", "r²SCAN puts the magnetic metals Cr, Fe and Co too low in energy beside many of their compounds, so one that has been made can seem unstable, most of all where that element is among its competing phases. In our tests, the formation energies of CoSb, Co₂P, Zr₂Co, HfCo₂, FeGe, FeSi and Cr₃Si lay about 0.1 to 0.2 eV per atom above measured ones, but those of Pt's alloys with Cr or Fe (CrPt₃, FePt, FePt₃ and Fe₃Pt) lay about as far below."], "caution": "Some of these results are doubtful; see the notes after them.", "values": {"formation_energy_eV_per_atom": -0.881, "energy_above_hull_meV_per_atom": 7, "cohesive_energy_eV_per_atom": 5.62, "band_gap_eV": 0.0, "states_at_fermi_level_per_eV_per_atom": 0.51, "unenhanced_sommerfeld_coefficient_mJ_per_K2_per_mol_of_atoms": 1.19, "density_g_per_cm3": 7.42, "volume_Å3_per_atom": 17.69, "magnetic_order": "antiferromagnetic", "kind_of_order_is_decided_in_this_method": true, "net_moment_μB_per_formula_unit": 0.0, "dimensions_of_bonding": 3, "is_polar": true, "nearest_neighbours_Å": {"Ni–As": 2.42, "Co–As": 2.46, "Zr–Co": 2.64, "Zr–Ni": 2.69}, "neighbours": {"Zr1": "2 Co at 2.67 and 3.02 Å, 2 Ni at 2.69 Å, 3 As (2 at 2.81 and 1 at 2.91 Å) and 6 Zr (2 at 3.29, 2 at 3.37 and 2 at 3.45 Å)", "Zr2": "2 Ni at 2.71 Å, 4 As (2 at 2.78, 1 at 2.80 and 1 at 2.84 Å), 1 Co at 3.03 Å and 9 Zr at 3.37 to 3.71 Å", "Zr3": "2 Co at 2.69 Å, 4 As (1 at 2.79, 2 at 2.80 and 1 at 2.84 Å), 1 Ni at 2.99 Å and 9 Zr at 3.37 to 3.71 Å", "Zr4": "2 Co at 2.64 Å, 2 Ni at 2.76 and 2.98 Å, 3 As (2 at 2.83 and 1 at 2.88 Å) and 6 Zr (2 at 3.29, 2 at 3.42 and 2 at 3.45 Å)", "Co": "2 As at 2.46 Å and 7 Zr (5 at 2.64 to 2.69 and 2 at 3.02 to 3.03 Å)", "Ni": "2 As at 2.42 Å (100° apart) and 7 Zr at 2.69 to 2.99 Å", "As1": "2 Ni at 2.42 Å (100° apart) and 7 Zr at 2.80 to 2.91 Å", "As2": "2 Co at 2.46 Å (98° apart) and 7 Zr at 2.78 to 2.88 Å"}, "shortest_distances_of_other_pairs_Å": {"Co–Co": 3.71, "Ni–Ni": 3.71}, "lowest_mixture_of_other_formulas": [{"formula": "Zr2NiAs", "space_group": "P2_1/m", "share_of_atoms": 0.5, "formation_energy_eV_per_atom": -0.933, "structure_is_by_analogy": true}, {"formula": "Zr3As2", "space_group": "Pnma", "share_of_atoms": 0.312, "formation_energy_eV_per_atom": -1.201, "structure_is_from": "the Materials Project"}, {"formula": "Zr6Co23", "space_group": "Fm-3m", "share_of_atoms": 0.107, "formation_energy_eV_per_atom": -0.195, "structure_is_from": "the Materials Project"}, {"formula": "ZrCo", "space_group": "Pm-3m", "share_of_atoms": 0.081, "formation_energy_eV_per_atom": -0.318, "structure_is_from": "the Materials Project"}], "energy_above_that_mixture_meV_per_atom": 7}, "structure": {"cell": {"a": 5.34, "b": 3.706, "c": 7.596, "beta": 109.72}, "sites": [["Zr", "1a", 0, 0, 0], ["Zr", "1a", 0.472, 0, 0.485], ["Zr", "1b", 0.0706, 0.5, 0.6487], ["Zr", "1b", 0.5412, 0.5, 0.1261], ["Co", "1a", 0.3995, 0, 0.8635], ["Ni", "1b", 0.1343, 0.5, 0.2728], ["As", "1a", 0.9063, 0, 0.3561], ["As", "1b", 0.6361, 0.5, 0.7747]], "relaxed_in": "r²SCAN", "before_relaxation": {"source": "a calculated one from the Open Quantum Materials Database", "space_group": "Pm", "cell": {"a": 5.363, "b": 3.738, "c": 7.583, "beta": 110.24}, "sites": [["Zr", "1a", 0, 0, 0], ["Zr", "1a", 0.4756, 0, 0.489], ["Zr", "1b", 0.0684, 0.5, 0.6538], ["Zr", "1b", 0.5386, 0.5, 0.1279], ["Co", "1a", 0.4056, 0, 0.8686], ["Ni", "1b", 0.1316, 0.5, 0.2741], ["As", "1a", 0.9073, 0, 0.3593], ["As", "1b", 0.6341, 0.5, 0.7775]]}}, "notes_on_the_results": {"notes": ["Through their 3 As, Zr1 and Zr4 each share edges with 3 Zr, and corners with 12 Zr (Zr–As–Zr 74 to 153°). Through their 4 As, Zr2 and Zr3 each share edges with 5 Zr, and corners with 14 Zr (Zr–As–Zr 74 to 153°). That count leaves out Co and Ni.", "The formation energy is relative to ω-Zr (lower in r²SCAN than its usual form), ferromagnetic fcc Co (lower in r²SCAN than its usual form), ferromagnetic fcc Ni and black As (not its usual form).", "Only some starts reach its moments, and DFT often gives such a metal moments that the real one lacks, so this one's may not be real."]}, "run_times": {"relaxation_and_ground_state": ["The learned potential PET-OMat, first guess at the structure, which DFT may not use (8 atoms): 7 s on 4 vCPUs (Intel Xeon).", "r²SCAN single point, 8 runs (8 atoms): from 21 s (320 k-points, light settings) to 31 s (72 k-points, spin-polarised) on 4 vCPUs (AMD EPYC), summing to 3.3 min.", "r²SCAN single point, 14 runs: from 16 s (8 atoms, 630 k-points) to 94 s (32 atoms, 90 k-points, spin-polarised, light settings) on 16 vCPUs (AMD EPYC), summing to 10 min.", "r²SCAN relaxation, 3 runs: from 19 s (8 atoms, 270 k-points, 5 steps) to 75 s (16 atoms, 144 k-points, spin-polarised, 6 steps) on 16 vCPUs (AMD EPYC), summing to 1.9 min.", "r²SCAN single point with band energies (16 atoms, 384 k-points, bands at 242 k-points, spin-polarised): 2.4 min on 16 vCPUs (AMD EPYC).", "Together these used 4.1 vCPU-hours."]}}